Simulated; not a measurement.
{"formula": "Rb2CuRhF6", "space_group": "Fm-3m", "property": "relaxed structure and formation energy", "method": {"name": "r²SCAN", "program": "dft", "known_error": "On oxides and halides in our tests, it missed measured formation enthalpies by 0.07 eV per atom and volumes by 1% on average. Its competing phases and elements may have used any of our builds. Put on one zero, their energies agreed within 0.13 meV per atom in nine of ten, but about one magnetic run in fifty ended in another state."}, "notes": ["A learned potential took the relaxation's first steps, and DFT finished it. No distortion of lower symmetry was looked for, except any that an order of spins or orbitals brings, so the crystal may be unstable against one.", "The hull is built from a list of measured and predicted phases of these elements, in the same method. Most of those were relaxed by a learned potential and then loosely by DFT, which in a few left the potential's cell as it was.", "In our tests the cohesive energies of 22 transition metals missed by 0.4 eV per atom on average, and a compound carries its elements' errors in proportion.", "The formation energy is relative to bcc Rb, fcc Cu, fcc Rh and F₂ molecules.", "Our list of phases has no other structure of this formula, so none was compared.", "r²SCAN puts Cu's and Ag's filled d levels too high, so such a compound's gap is typically 1 to 2 eV too narrow, and can close."], "values": {"formation_energy_eV_per_atom": -2.275, "energy_above_hull_meV_per_atom": 39, "cohesive_energy_eV_per_atom": 3.89, "band_gap_eV": 0.76, "gap_is_direct": false, "least_direct_gap_eV": 0.97, "density_g_per_cm3": 5.23, "volume_Å3_per_atom": 14.34, "magnetic_order": "none", "dimensions_of_bonding": 3, "is_polar": false, "nearest_neighbours_Å": {"Rh–F": 2.04, "Cu–F": 2.11, "Rb–F": 2.94}, "neighbours": {"Rb": "12 F at 2.94 Å [RbF₁₂ cuboctahedron]", "Cu": "6 F at 2.11 Å [CuF₆ octahedron]", "Rh": "6 F at 2.04 Å [RhF₆ octahedron]", "F": "1 Rh at 2.04 Å, 1 Cu at 2.11 Å (Rh–F–Cu 180°) and 4 Rb at 2.94 Å"}, "shortest_distances_of_other_pairs_Å": {"Rb–Cu": 3.6, "Rb–Rh": 3.6}, "lowest_mixture_of_other_formulas": [{"formula": "RbCuF3", "space_group": "I4/mcm", "share_of_atoms": 0.417, "formation_energy_eV_per_atom": -2.38, "structure_is_from": "the Materials Project"}, {"formula": "Rb2RhF5", "space_group": "P2_12_12_1", "share_of_atoms": 0.4, "formation_energy_eV_per_atom": -2.502, "structure_is_by_analogy": true}, {"formula": "RbCuRhF6", "space_group": "Pnma", "share_of_atoms": 0.15, "formation_energy_eV_per_atom": -2.15, "structure_is_by_analogy": true}, {"formula": "Rh", "share_of_atoms": 0.033}], "energy_above_that_mixture_meV_per_atom": 39}, "structure": {"cell": {"a": 8.309}, "sites": [["Rb", "8c", 0.25, 0.25, 0.25], ["Cu", "4a", 0, 0, 0], ["Rh", "4b", 0.5, 0.5, 0.5], ["F", "24e", 0.254, 0, 0]], "relaxed_in": "r²SCAN", "before_relaxation": {"source": "a calculated one from the Alexandria database", "space_group": "Fm-3m", "cell": {"a": 8.446}, "sites": [["Rb", "8c", 0.25, 0.25, 0.25], ["Cu", "4a", 0, 0, 0], ["Rh", "4b", 0.5, 0.5, 0.5], ["F", "24e", 0.2535, 0, 0]]}}, "notes_on_the_results": {"notes": ["Through its 6 F, Cu shares corners with 6 Rh. Through its 6 F, Rh shares corners with 6 Cu. That count leaves out Rb.", "No moments survive from a start with parallel spins.", "The band gap is indirect, from L to X. The least direct gap lies at a point near k = (0.76, 0, 0). Here k is in the reciprocal axes of the conventional cell."]}, "run_times": {"relaxation_and_ground_state": ["The learned potential PET-MAD, first guess at the structure, which DFT may not use (10 atoms): 15 s on 4 vCPUs (AMD EPYC).", "r²SCAN single point, 3 runs (10 atoms): from 10 s (4×4×4 k-mesh, spin-polarised) to 11 s (7×7×7 k-mesh) on 4 vCPUs (Intel Xeon), summing to 31 s.", "r²SCAN relaxation (10 atoms, 5×5×5 k-mesh, 4 steps): 11 s on 4 vCPUs (Intel Xeon).", "r²SCAN single point with band energies, 4 runs (10 atoms, 6×6×6 k-mesh): from 10 s (bands at 26 k-points) to 15 s (bands at 49 k-points) on 4 vCPUs (Intel Xeon), summing to 46 s.", "Together these used 6.9 vCPU-minutes."]}}